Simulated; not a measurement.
{"formula": "Y2Cu5Zn12", "space_group": "R-3m", "property": "orbital make-up of the electronic states", "method": {"name": "r²SCAN, with Löwdin's projections of the states", "program": "our DFT code", "known_error": "In our tests on 61 crystals, our DFT code and VASP agreed within 0.05 eV on a centre and 1 point on a share nine times in ten, but another choice of orbitals often changes a share by 10 to 60% of itself, and typically moves a centre by 0.1 eV, or by 0.3 for an early metal's d and 0.7 for a metal's p."}, "notes": ["Our DFT code projects the states on free atoms' orbitals, made orthogonal by Löwdin's method, and our own script averages over energy, so counts and shares are approximate.", "A shell's centre is the mean energy of the middle 80% of its filled states, over all its element's atoms, and its marks are the means around their 10% and 90% points. Its count includes its share of the bonds, so a formally empty shell has one too.", "In our tests against measurement (in arXiv:1505.05245 and arXiv:2007.11150), r²SCAN put the d states of Zn and Cd 1.6 to 3.2 eV too high.", "Energies are from the Fermi level, and states are counted down to −12 eV, or −17 for Y 4d and Zn 3d. A shell may have gaps between its marks, so its centre is a mean and needn't be a level. Weight in a distant band can pull a mark far out, and the centre too.", "Densities of states are of both spins, and are converged to about 5%, except beside narrow peaks and in dips. Those at the Fermi level are averaged over about 0.1 eV, so beside a steep edge they take in its tail.", "The d shell of Y is wide enough to take in part of the neighbours' states, so its weight in the filled states and at the Fermi level can be too high."], "caution": "Some of these results are doubtful; see the notes after them.", "structure": {"cell": {"a": 8.727, "c": 12.762}, "sites": [["Y", "6c", 0, 0, 0.3368], ["Cu", "6c", 0, 0, 0.1005], ["Cu", "9d", 0.5, 0, 0.5], ["Zn", "18f", 0.2899, 0, 0], ["Zn", "18h", 0.1652, 0.8348, 0.1808]], "relaxed_in": "r²SCAN", "starting_structure": "a calculated one from the Alexandria database"}, "values": {"filled_shells": {"Y 4d": {"electrons_per_atom": 2.8, "centre_eV": -2.14, "lower_mark_eV": -6.6, "upper_mark_eV": -0.3}, "Cu 3d": {"electrons_per_atom": 9.8, "centre_eV": -3.26, "lower_mark_eV": -4.3, "upper_mark_eV": -2.2}, "Zn 3d": {"electrons_per_atom": 10.0, "centre_eV": -7.63, "lower_mark_eV": -8.2, "upper_mark_eV": -7.1}}, "states_at_the_fermi_level_per_eV_per_atom": 0.36, "mean_states_per_eV_per_atom_in_ranges_from_the_fermi_level": {"−1.5 to 0 eV": 0.38, "−0.3 to 0 eV": 0.29, "0 to 0.3 eV": 0.34, "0 to 1.5 eV": 0.26}, "shares_at_the_fermi_level_percent": {"Y 4d": 33, "Cu 3d": 7, "Zn 3d": 2, "the rest": 58}, "states_at_the_fermi_level_per_eV_per_atom_of_its_element": {"Y 4d": 1.14, "Cu 3d": 0.096, "Zn 3d": 0.01}}, "ground_state": {"method": "r²SCAN", "program": "our DFT code", "energy_above_hull_meV_per_atom": 5, "magnetic_order": "none"}, "notes_on_the_results": {"notes": ["Within 1.5 eV of the Fermi level the density of states, per eV and atom and averaged over about 0.1 eV, is highest (0.46) at −1.00 eV. Within 1.5 eV of the Fermi level it is lowest (0.17) at the upper end of that range.", "The rest of the states lies in shells that aren't named, such as most elements' outer s, or in no orbital, as between the atoms. At the Fermi level it is so large that the named shells are a poor description. Most metals' empty p shells aren't projected on, so their neighbours' counts and shares take in part of that weight."]}, "run_times": {"this_property": ["Our DFT code, r²SCAN single point with density of states (19 atoms, 6×6×6 k-mesh, 10×10×10 k-mesh for the density of states): 43 s on 16 vCPUs (AMD EPYC)."]}}